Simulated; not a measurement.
{"series": "Loss of NEt2 from MH3(NEt2) as a radical, in the gas", "what_changes": "the central atom, M", "about": "These values are gathered from the members' own records, and the series may have further members that aren't given here. A pair of members is compared in the methods that have both. The methods disagree on it if two put it in opposite orders, each by more than any stated margin, and it's otherwise too close to tell if one is within that margin. Signs are counted likewise. A percentage is null where the mean size is within the margin. Agreement between methods doesn't show that they're right.", "quantities": [{"quantity": "the reaction's enthalpy at 298 K, in kJ/mol", "methods_and_checks": ["Single points, in Gaussian bases, on PBE0-D3(BJ) structures, with shared vibrational and spin–orbit terms. CCSD(T) is in a triple-zeta basis, with MP2's correction to quadruple zeta. A member may never have been made. The check that follows covers only the members that are marked as within it. On 36 measured main-group bond enthalpies (nearly all to H, halogens or alkyls, and none of them to Ga or In), ωB97M-V is off by a mean of 10 kJ/mol (3.1%), and passes the marks that were set beforehand."], "members": [{"member": "SiH3(NEt2)", "ωB97M-V": 370.6, "PBE0-D3(BJ)": 347.7, "r²SCAN-D4": 331.2, "ωB97M(2)": 373.8, "CCSD(T)": 369.5}, {"member": "GeH3(NEt2)", "ωB97M-V": 285.3, "PBE0-D3(BJ)": 274.8, "r²SCAN-D4": 259.7, "ωB97M(2)": 297.0, "CCSD(T)": 296.3}, {"member": "SnH3(NEt2)", "ωB97M-V": 245.2, "PBE0-D3(BJ)": 233.2, "r²SCAN-D4": 218.9, "ωB97M(2)": 254.7, "CCSD(T)": 254.7}], "agreement": {"margin": 4.0, "all methods": {"on_each_member's_sign": {"agree": 3, "disagree": 0}, "on_each_pair's_order": {"agree": 3, "disagree": 0}}, "PBE0-D3(BJ) against ωB97M-V": {"on_each_member's_sign": {"agree": 3, "disagree": 0}, "on_each_pair's_order": {"agree": 3, "disagree": 0}, "mean_difference": -15.1, "mean_absolute_difference_as_percent_of_the_mean_size": 5.0, "mean_absolute_difference_in_changes_between_members_as_percent_of_their_mean_size": 9.9}, "r²SCAN-D4 against ωB97M-V": {"on_each_member's_sign": {"agree": 3, "disagree": 0}, "on_each_pair's_order": {"agree": 3, "disagree": 0}, "mean_difference": -30.4, "mean_absolute_difference_as_percent_of_the_mean_size": 10.1, "mean_absolute_difference_in_changes_between_members_as_percent_of_their_mean_size": 11.0}, "ωB97M(2) against ωB97M-V": {"on_each_member's_sign": {"agree": 3, "disagree": 0}, "on_each_pair's_order": {"agree": 3, "disagree": 0}, "mean_difference": 8.13, "mean_absolute_difference_as_percent_of_the_mean_size": 2.7, "mean_absolute_difference_in_changes_between_members_as_percent_of_their_mean_size": 6.8}, "CCSD(T) against ωB97M-V": {"on_each_member's_sign": {"agree": 3, "disagree": 0}, "on_each_pair's_order": {"agree": 3, "disagree": 0}, "mean_difference": 6.47, "mean_absolute_difference_as_percent_of_the_mean_size": 2.4, "mean_absolute_difference_in_changes_between_members_as_percent_of_their_mean_size": 9.6}}}, {"quantity": "the length of the bond that breaks, in Å", "methods_and_checks": ["Relaxed in PBE0-D3(BJ), in the DFT code. On 33 measured gas-phase bond lengths, PBE0-D3(BJ) is off by a mean of 0.009 Å (0.5%), and passes the marks that were set beforehand."], "members": [{"member": "SiH3(NEt2)", "PBE0-D3(BJ)": 1.716}, {"member": "GeH3(NEt2)", "PBE0-D3(BJ)": 1.84}, {"member": "SnH3(NEt2)", "PBE0-D3(BJ)": 2.038}]}]}